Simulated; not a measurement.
{"step": "IrCl(CO)3* → Ir(CO)3* + Cl*", "covered_by": "Si*, 12 in the cell, or 7.6 a nm²", "face": "IrSi(011)", "about": "Part of a network of reactions for the thermal atomic layer deposition of IrSi on itself. The slab was cut from the crystal at rev-vdW-DF2's lattice (a = 5.556, b = 3.295, c = 6.265 Å), and is 7.4 Å thick, with its lowest 50% of atoms held and Si outermost. In rev-vdW-DF2 it had the lowest surface energy, by only 1 to 3%, of 38 endings of 9 low-index faces that aren't polar, each in its smallest cell, at chemical potentials midway between those of the film's equilibria with its two neighbouring solids. In rev-vdW-DF2's tests of this slab with Cl, CO and an adatom, a finer k-mesh than the energies' moved an energy of adsorption by up to 0.03 eV (1.6%), and more held layers by 0.07 eV (4.1%), where the percentages are of those energies' mean size.", "method": "Plane-wave PAW DFT in our DFT code. rev-vdW-DF2 made the structures and vibrations, from starts that learned potentials proposed, and r²SCAN+rVV10, optB88-vdW and RPBE are single points on those structures. optB88-vdW is close kin to rev-vdW-DF2, so their agreement shows little. RPBE has no dispersion, so it binds large fragments too weakly, to the slab and to each other. A star marks what is adsorbed. Energies are electronic, with no zero-point energy unless they say so. PET-MAD ran with D3 dispersion. The slab is Ir48Si48, with its lowest 48 atoms held, in a cell of 1.57 nm² by 25 Å, with a dipole correction. Its k-mesh is 2×2 shifted for structures and 2×2 shifted for energies, which are extrapolated from a Gaussian smearing of 0.2 eV. Each energy had a search for lower electronic states. rev-vdW-DF2's also tested for a magnet, and the other methods have spin only where it found one. In a bond or a structure the slab's atoms are marked (s) and the layer's (l), and z is from the slab's highest atom under the layer alone. Atoms count as bonded within 1.22 times the sum of their covalent radii plus 0.1 Å, and hollows of different stacking aren't told apart. Wavenumbers are with the slab held still, so by the reduced mass the stretch of a bond to one of its atoms is too low, by up to about half where that atom is much the lighter. The layer is held still too, so the stretch of a heavy atom's bond to one of its light atoms can be several times too low. The layer serves as the surface. Its atoms stay near their places in the lowest arrangement found in which all touch the slab, and none of the slab's moves by over about 1.8 Å. Each energy is taken against that layer alone. Whatever the equation names is added to the whole layer. Whether such a layer would form, or last at a process's temperature, isn't tested here. Each reactant and product is at its lowest found, in a cell of its own with the whole layer.", "the_layer_alone_in_rev-vdW-DF2": {"copies_by_their_bonds": {"Si to 2 Ir and 1 Si": 8, "Si to 2 Ir": 4}, "contacts_of_bonding_length_between_copies": {"Si–Si": 12}}, "search": "The learned potential PET-MAD began 18 scans and 40 guesses with the bonds half made, and refined the lowest. DFT tried 4 of its lowest paths, and a lower one may exist. Moves between sites are taken to be faster than the step.", "known_errors": ["Against 15 barriers of small molecules on Ru, Rh, Ir and NiAl, derived from measurements (three are those of functionals that match molecular beams, one of them RPBE), the mean absolute error was 0.41 eV (46% of the mean size) in rev-vdW-DF2, 0.50 (55%) in r²SCAN+rVV10, 0.35 (39%) in optB88-vdW and 0.16 (18%) in RPBE. On average rev-vdW-DF2 put the 7 from the gas 0.56 eV (77%) too low, the 5 splittings on the surface 0.29 eV (31%) too low and the 3 recombinations 0.28 eV (22%) too high. In rev-vdW-DF2, 29 differences between them of over 0.2 eV (0.87 on average) were 58% off, and 86% had the right sign. So rev-vdW-DF2 missed our pass mark (0.2 eV and 25%, with differences under 50% off and 85% right in sign). RPBE met it. Trends between faces are barely tested. No measured case had a halogen, a precursor or a large ligand, or was on Mo or a silicide.", "In all 26 whole reactions that were checked against tabulated enthalpies (of metal halides, carbonyls and RuO₄), all four methods put the way from the gaseous precursor to the film too far uphill, by a mean 1.6 to 1.9 eV a molecule (47% to 57% of the mean size). Their spread doesn't show this error, and how it's shared among the steps is unknown.", "That check is of clean faces. Among spectators only two values were checked, water's binding among O on Ru and CO's barrier to burning among O on Rh (with 0.44 of a layer, against the measured 0.5), and the mean absolute error was 0.18 eV (20% of the mean size) in rev-vdW-DF2, 0.33 (37%) in r²SCAN+rVV10, 0.18 (21%) in optB88-vdW and 0.27 (30%) in RPBE. These are too few for a pass.", "A lower arrangement may exist. A fragment that is no step's reactant has seldom had such a start.", "Of 161 random states and tops on covered faces, a search twice as long from another seed found one lower by over 0.1 eV for 29 (18%), by 1.12 eV at most, and only a higher one for 25. It found one for 1 of the 2 that had none.", "In 14 random cases with no spin in the narrower cells, VASP's r²SCAN+rVV10 gave the saddles' heights over their two ends within 0.008 eV of this program's on average (1.0% of their mean size), and 0.04 eV at worst."], "outcome": "On the lowest proposed path DFT found no saddle, and its start relaxed straight to the products. The top is no stationary point: DFT relaxed it with its reacting coordinates held where PET-MAD's path was highest, and with springs on any other bond within the adsorbate that was about to part.", "top_above_the_reactants_eV": {"covered": {"r²SCAN+rVV10": 0.01, "optB88-vdW": -0.06, "RPBE": -0.29}, "clean": {"rev-vdW-DF2": 0.3, "r²SCAN+rVV10": 0.27, "optB88-vdW": 0.44, "RPBE": 0.55}}, "top_above_the_free_molecule_eV": {"covered": {"rev-vdW-DF2": -2.97, "r²SCAN+rVV10": -3.38, "optB88-vdW": -2.99, "RPBE": -1.59, "range": "1.79 eV, 66% of their mean size (0.41 eV without RPBE)", "signs": "agree"}, "clean": {"rev-vdW-DF2": -2.67, "r²SCAN+rVV10": -3.17, "optB88-vdW": -2.44, "RPBE": -1.03}}, "rates": {"about": "By transition-state theory, at kT/h over the highest in free energy of the top and the two sides, with no tunnelling, diffusion or count of equivalent paths. Where two fragments meet, a constant is per site, and is to be multiplied by both coverages. The adsorbate's atoms vibrate harmonically on a rigid slab, with imaginary modes and those under 50 cm⁻¹ raised to that, which understates the entropy of what is loosely bound. They leave out the layer's own vibrations and the entropy of its arrangements. The products apart have no energy here, so no rise to them is counted.", "°C": [200, 300, 400], "forward": "In every method its free energy only falls, so it's at the theory's ceiling of kT/h, about 1e13 per s.", "from_the_gas": {"about": "Of an ideal gas that is trapped at every collision, and then either leaves or takes this step, on 15 sites a nm².", "collisions_per_site_and_s_at_10_Pa": [4600.0, 4200.0, 3800.0], "log10_chance_per_collision": {"rev-vdW-DF2": [0.0, 0.0, 0.0], "r²SCAN+rVV10": [0.0, 0.0, 0.0], "optB88-vdW": [0.0, 0.0, 0.0], "RPBE": [0.0, 0.0, 0.0], "range": [0.0, 0.0, 0.0], "range_without_RPBE": [0.0, 0.0, 0.0]}}}, "in_rev-vdW-DF2": {"apart": {"IrCl(CO)3*": "Ir to 1 Si; C to 2 Si; O to 1 Si; Cl to 1 Si", "Cl*": "Cl to 1 Si"}, "along_the_path": {"top": {"eV_against_the_top_on_the_structures_mesh": 0.0, "parting_Ir1–Cl8_Å": 3.42, "bonded": "Ir to 2 Si; Cl to 1 Si"}, "after": {"eV_against_the_top_on_the_structures_mesh": -0.01, "parting_Ir1–Cl8_Å": 3.51, "bonded": "Ir to 2 Si; Cl to 1 Si"}}, "at_the_top": {"bonds_to_the_slab_Å": {"Ir1–Si(l)": [2.44, 2.48], "Cl8–Si(s)": [2.14]}, "own_bonds_Å": {"Ir1–C2": 1.91, "C2–O3": 1.16, "Ir1–C4": 1.92, "C4–O5": 1.16, "Ir1–C6": 1.93, "C6–O7": 1.15}, "bader_charge_e": -1.21, "bader_charges_e": {"Ir1": 0.08, "C2": 0.94, "O3": -1.1, "C4": 0.9, "O5": -1.13, "C6": 0.95, "O7": -1.1, "Cl8": -0.75}, "work_function_eV": {"the_layer_alone": 4.72, "with_it": 5.03}, "wavenumbers_cm-1": "24 44 56 64 76 81 93 96 100 122 165 282 291 322 389 422 438 449 463 492 533 1942 1976 2022", "structure_Å": "Ir1 0.00 0.00 2.85; C2 0.32 -1.56 3.90; O3 0.48 -2.49 4.57; C4 -1.76 0.74 3.05; O5 -2.79 1.09 3.47; C6 0.96 1.21 4.00; O7 1.55 1.94 4.67; Cl8 2.91 -1.66 2.15; Si(l) 1.26 1.13 1.04; Si(l) -0.58 -1.52 1.03; Si(s) 2.58 -1.52 0.03"}}, "notes": ["The two faces' tops are bound in unlike ways, so their difference includes a change of path.", "Where a top lies below the reactants or the products, the barrier is only the rise to the higher of those."], "doubts": ["Some of these results are doubtful; see the notes after them."], "notes_on_the_results": {"doubts": ["In rev-vdW-DF2 1 of 5 starts of IrCl(CO)3* didn't stay as they were. The lowest of those became Ir(CO)3* + Cl*, 0.77 eV below the given state, which may be short-lived.", "On PET-MAD 27 of 112 starts of IrCl(CO)3* broke up, so it may split as it lands. Its state is only the lowest that stayed whole.", "In rev-vdW-DF2 3 of 5 starts of IrCl(CO)3* on the clean face didn't stay as they were. The lowest of those became IrCl(CO)2* + CO*, 0.33 eV below the given state, which may be short-lived.", "On PET-MAD 38 of 112 starts of IrCl(CO)3* on the clean face broke up, so it may split as it lands. Its state is only the lowest that stayed whole.", "Cl* moves an atom of the slab or the layer by 0.82 Å, so it doesn't simply lie on the face as that was cut."]}, "run_times": ["a search for a fragment's layers with the learned potential PET-MAD (132 atoms): 5,184 s on 16 vCPUs (AMD EPYC).", "anneals by molecular dynamics, and relaxations with a learned potential, and not DFT (108 atoms): 85 s on one shared H100.", "relaxations with a learned potential, and not DFT (108 atoms): 2 s on one shared H100.", "rev-vdW-DF2 relaxation of a slab in our DFT code, 5 runs (108 atoms): 117 to 218 s each on 16 vCPUs (AMD EPYC, Intel Xeon).", "rev-vdW-DF2 single point on a slab in our DFT code, with a search for lower electronic states, 4 runs (108 to 116 atoms): 108 to 430 s each on 16 vCPUs (AMD EPYC, Intel Xeon).", "a search for a fragment's poses with the learned potential PET-MAD (116 atoms): 1,620 s on 16 vCPUs (AMD EPYC).", "a search for a step's saddles with the learned potential PET-MAD (116 atoms): 1,182 s on 16 vCPUs (AMD EPYC).", "rev-vdW-DF2 search for a saddle and its ends in our DFT code, with the learned potential PET-MAD choosing the steps (116 atoms): 3,265 s on 16 vCPUs (Intel Xeon).", "r²SCAN+rVV10 single point on a slab in our DFT code, with a search for lower electronic states, 2 runs (108 to 116 atoms): 137 to 236 s each on 16 vCPUs (AMD EPYC, Intel Xeon).", "optB88-vdW single point on a slab in our DFT code, with a search for lower electronic states, 2 runs (108 to 116 atoms): 44 to 66 s each on 16 vCPUs (AMD EPYC, Intel Xeon).", "RPBE single point on a slab in our DFT code, with a search for lower electronic states, 2 runs (108 to 116 atoms): 54 to 56 s each on 16 vCPUs (AMD EPYC, Intel Xeon).", "rev-vdW-DF2 force constants of an adsorbate by finite differences in our DFT code, 2 runs (116 atoms): 499 to 1,096 s each on 16 vCPUs (AMD EPYC, Intel Xeon)."]}